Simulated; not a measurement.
{"formula": "Ba3AgTl2", "space_group": "Cmmm", "property": "optical response and colour of a metal", "method": {"name": "r²SCAN", "program": "dft", "known_error": "In our tests on 21 metals, its reflectance near 633 nm missed the measured one by 4 percentage points in the median, but by 19 to 28 in copper, TiN and AuAl₂, and in an earlier test by 38 in VN."}, "notes": ["The spectrum is that of independent particles, without local fields or spin–orbit coupling. The free electrons' damping isn't calculated, but taken as 0.1 eV. The transitions between bands are smeared by 0.1 eV, and their lifetimes, which would smooth peaks and dips, are left out.", "A reflectance is a flat surface's at normal incidence, and the colour is that of its mirror reflection in daylight. They and ε are means over polarisations. The film is free-standing and has that mean ε, and the sunlight is AM1.5G. The sphere is far smaller than the wavelength, and a value for a range is a mean over photon energy.", "The lowest plasmon is taken as the first energy at which ε₁ rises through zero with an ε₂ under 2, or under 5 if that zero is sharp. The strongest peak of energy loss can lie far higher."], "structure": {"cell": {"a": 5.893, "b": 17.859, "c": 4.203}, "sites": [["Ba", "2a", 0, 0, 0], ["Ba", "4i", 0, 0.3427, 0], ["Ag", "2c", 0.5, 0, 0.5], ["Tl", "4j", 0, 0.1786, 0.5]], "relaxed_in": "r²SCAN", "starting_structure": "a calculated one from the Alexandria database"}, "values": {"unscreened_plasma_energy_of_free_electrons_eV": 3.65, "least_unscreened_plasma_energy_over_polarisations_eV": 2.78, "polarisation_of_plasmon_and_onset": "along c", "lowest_plasmon_eV": 6.13, "interband_onset_eV": null, "reflectance_percent": {"450 nm": 52, "550 nm": 58, "633 nm": 60, "650 nm": 61}, "permittivity_at_633_nm": {"ε1": -7.2, "ε2": 12}, "interband_ε2": {"0.5 eV": 36, "0.75 eV": 46, "1 eV": 40, "1.25 eV": 24, "1.5 eV": 17, "2 eV": 11, "3 eV": 6.6, "5 eV": 3.5}, "plasmonic_quality_−ε1/ε2_at_633_nm": 0.6, "colour_CIELAB": {"L*": 81, "a*": -1, "b*": 5, "C*": 5}, "sunlight_absorbed_by_an_opaque_piece_percent": 38, "daylight_through_a_10_nm_film_percent": 38, "width_of_hyperbolic_range_eV": 0.0, "absorption_of_a_small_sphere_in_water_um2_per_um3": {"400 to 700 nm": 31, "700 to 1350 nm": 6.3}, "mean_interband_ε2_from_800_to_2500_nm": 33}, "ground_state": {"method": "r²SCAN", "program": "dft", "energy_above_hull_meV_per_atom": 13, "magnetic_order": "none"}, "notes_on_the_results": {"notes": ["The free electrons' plasma energy is 3.65 eV (3.8 along a, 2.8 along b and 4.2 along c). The plasmon is given for light polarised along c, where the crystal conducts best. That polarisation's ε₁ first rises through zero at 4.01 eV, but with an ε₂ of 3.5 that is too damped to count as a plasmon. With such a loss a zero counts only if its width is under a fifth of its energy, and this one's width is 1.27 eV. The lowest zero that is sharp, or has little loss, is the plasmon at 6.13 eV. By axis, the lowest plasmons are: 6.22 eV (a zero at 4.04 eV is too damped) along a, 6.39 eV (a zero at 0.35 eV is too damped) along b and 6.13 eV (a zero at 4.01 eV is too damped) along c.", "Up to 8 eV, the mean ε₂ of the transitions between bands has local peaks of 46 at 0.8 eV, 5.1 at 4.4 eV and 2.2 at 6.8 eV. For light polarised along c, the ε₂ of the transitions between bands is already over 1 at 0.3 eV, the lowest energy that is looked at, so no onset is given. A clear window, in which it stays under 1 just above the plasmon, is looked for only where the plasmon lies under 5 eV.", "At 633 nm, by axis, ε is −11 + 12i along a, −3.8 + 13i along b and −6.7 + 11i along c. Depending on the polarisation, it reflects 69% along a, 53% along b and 60% along c, a contrast of 15 points by the unrounded values.", "Between 0.5 and 5 eV, a small sphere of it in water absorbs with its most prominent peak at 3.69 eV, where its cross-section for each volume is 85 μm² per μm³ and ε is −2.7 + 4.2i for the polarisation that absorbs most. By 5 eV that cross-section has risen further, to 130. The sphere's plasmon needs ε₁ near −3.5 and a small ε₂.", "From 0.36 eV to 0.83 eV, ε₁ is negative for one polarisation and positive for another, and that is the widest of several such stretches. But to count as hyperbolic it has to be larger in size than ε₂ in both, and no such range is 0.05 eV wide. Within that stretch it comes nearest at 0.52 eV, where ε is −22 + 40i along a, 23 + 56i along b and −44 + 41i along c."]}, "run_times": {"this_property": ["r²SCAN single point with independent-particle optics (6 atoms, 270 k-points, 135-point k-mesh for the optics, 114 bands, k·p interpolation between the k-points): 28 s on 4 vCPUs (AMD EPYC)."]}}